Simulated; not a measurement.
{"formula": "Mn5Si3", "space_group": "I4mm", "property": "Bader charges", "method": {"name": "r²SCAN, with Bader's analysis of the density", "program": "our DFT code", "known_error": "In our tests on over 100 crystals, our DFT code's and VASP's mean charges of an element differed by 0.01 e in the median, and by about 0.3 e at most, in perchlorates, where our DFT code's match a calculation with all the electrons."}, "notes": ["Sites are numbered by element in the order of the structure's list, and are given only where an element's atoms differ by 0.05 e or more.", "A Bader charge is not an oxidation state: in a salt it's usually smaller, and in an alloy it also counts how the atoms share the space.", "Our own script averages the atoms' charges, and gives any maximum of the density on a bond between two like atoms of a non-metal or metalloid to those atoms.", "Electrons between the atoms, as in an electride, count as an atom's unless the density has a maximum there.", "The remaining notes are on the crystal's structure and ground state.", "r²SCAN can give a metal moments that are too large, or that the real one lacks, and can choose the wrong order."], "caution": "The crystal's structure or ground state is in some doubt; see the notes after the results.", "values": {"mean_charges_e": {"Mn": 0.25, "Si": -0.42}, "charges_of_unlike_sites_e": {"Si1": -0.35, "Si2": -0.46}, "mean_basin_volumes_Å3": {"Mn": 10.9, "Si": 13.9}}, "structure": {"cell": {"a": 5.178, "c": 7.163}, "sites": [["Mn", "2a", 0, 0, 0], ["Mn", "8c", 0.2466, 0.2466, 0.2654], ["Si", "2a", 0, 0, 0.5201], ["Si", "4b", 0, 0.5, 0.0201]], "relaxed_in": "r²SCAN", "starting_structure": "a calculated one from the Alexandria database"}, "ground_state": {"method": "r²SCAN", "program": "our DFT code", "energy_above_hull_meV_per_atom": 139, "magnetic_order": "antiferromagnetic", "kind_of_order_is_decided_in_this_method": false}, "notes_on_the_results": {"notes": ["The remaining notes are on the crystal's structure and ground state.", "The crystal's relaxation began in space group Im-3m with 8 atoms in the primitive cell, and didn't keep that symmetry.", "The crystal lies 139 meV per atom above another structure of this formula, a measured one (COD 9016260) in space group P6_3/mcm.", "The magnetic order is undecided, since the lowest states are too close to rank with confidence."]}, "run_times": {"this_property": ["Our DFT code, r²SCAN single point with Bader charges (16 atoms, 490 k-points, spin-polarised): 34 s on 16 vCPUs (AMD EPYC)."]}}